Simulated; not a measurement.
{"material": "Al0.67Sc0.33N with Y on 16.7% of the cation sites, as a (0001) film at 0% biaxial strain", "wanted": "its permittivity, stiffness and piezoelectric constants", "series": ["Wurtzites with 8 Y on cation sites, in a cell of 48 formula units, as a film at 0% strain: the host changes", "Al0.67Sc0.33N with 8 X on cation sites, in a cell of 48 formula units, as a film at 0% strain: the element X changes", "Al0.67Sc0.33N with n Y on cation sites, in a cell of 48 formula units, as a film at 0% strain: the number n changes", "Al0.67Sc0.33N with 8 Y on cation sites, in a cell of 48 formula units, as a film: the strain changes"], "method": "Plane-wave PAW DFT in our DFT code, at 0 K, in a neutral periodic cell of 48 formula units, Al24Sc16Y8N48, with a smooth cutoff centred at 570 eV (510 in HSE06). Structures were searched with the learned potential PET-MAD, and relaxed on the forces of r²SCAN+rVV10. The cations are in one fixed quasi-random arrangement. The film is a bulk cell with no surfaces, whose plane is held at this strain from the same composition's stress-free wurtzite phase (positive is tensile). Its height is free. Values in r²SCAN, PBEsol and LDA are each relaxed again in that functional, on its own lattice. Gaps are between the last filled and the first empty level on four k-points that include Γ, after a search for lower electronic states, and HSE06's are on the r²SCAN+rVV10 structures. Optical permittivities and Born charges are by perturbation theory, on k-points that our DFT code refines. The ions' harmonic response, the stiffness and the Berry phases are by finite differences on the k-point (¼, ¼, ¼).", "definitions": "Permittivities are relative and at fixed strain, stiffnesses are at fixed field, and piezoelectric constants are the proper ones. All are those of one domain, with no part from moving walls, hopping defects or a change of phase. Axis 3 is c, from a cation to the anion that it bonds along c, and the tensors are averaged about it. d33f = e33/C33 and e31f = e31 − e33·C13/C33 are a clamped film's, kt² = e33²/(e33² + ε₀·ε33·C33), and the sound speed is the longitudinal one at open circuit. Stiffnesses are the slopes of the stress in the strained state, and C13 is that of σ3. The effective polar frequency is that at which one vibration with all the Born charges' strength would give the ions' part of the permittivity. The shifts are means along axis 3, for a field or a strain along it, and linearity is tested only there. Coordinations are Hoppe's effective ones.", "known_errors": ["Mean errors of r²SCAN+rVV10 against measurements at room temperature, with marks that were set beforehand: undoped wurtzites' stiffness, 5% on 15 values (mark 10%); undoped wurtzites' piezoelectric constants, 17% on 6 values (mark 20%); undoped wurtzites' static permittivity, 8% on 5 values (mark 15%); AlScN's stiffness, 5% on 14 values (mark 10%) and 8% on 6 changes with doping (mark 50%); AlScN's piezoelectric constants e, 10% on 11 values (mark 20%) and 22% on 2 changes with doping (mark 50%); AlScN's piezoelectric constants d, 13% on 7 values (mark 30%); d33 in wurtzite alloys other than AlScN, 57% on 4 values (mark 30%), which misses; their gain in d33, 37% on 6 changes with doping (mark 50%); AlN alloys' coupling, 36% on 7 values (mark 30%) and 65% on 2 changes with doping (mark 50%), which misses; AlN alloys' sound speed, 6% on 5 values (mark 7%) and 20% on 3 changes with doping (mark 50%); AlN alloys' static permittivity, 19% on 8 values (mark 20%); wurtzites' optical permittivity, 12% on 11 values (mark 10%) and 37% on 5 changes with doping (mark 50%), which misses.", "For AlN and its alloys alone, the sizes were off by these amounts: static permittivity −35 to +15% (9 values); constants e −13 to +24% (14 values); constants d −22 to +28% (9 values); coupling −4 to +94% (7 values); stiffness −16 to +14% (19 values); optical permittivity −6 to −3% (3 values).", "Most alloys' measured values are films' or resonators', and laboratories differ by up to about half, so that error may not all be the method's. Strained films, GaN's piezoelectric constants and hosts other than AlN, GaN and ZnO weren't checked against measurements.", "Against denser k-meshes, in three alloys, the semilocal permittivities, stiffnesses and e33 moved by 0.2% at most, and the shears' e by under 2%.", "In 8 polar cells VASP, along our DFT code's patterns of shifts, differed on average by 12.6% in the ions' part of ε33, 1.2% in e33 and 0.3% in C33.", "In 12 nitride alloys, the standard deviation between two or three quasi-random arrangements was 0 to 8% in e33, 1 to 12% in d33f and 0 to 5% in ε33."], "phases": {"wurtzite": {"static_permittivity_33": {"r²SCAN+rVV10": 15.77, "r²SCAN": 15.66, "PBEsol": 17.22, "LDA": 17.16}, "static_permittivity_11": {"r²SCAN+rVV10": 10.64, "r²SCAN": 10.68, "PBEsol": 11.22, "LDA": 11.05}, "optical_permittivity_33": {"r²SCAN+rVV10": 5.6, "r²SCAN": 5.57, "PBEsol": 6.2, "LDA": 6.17}, "optical_permittivity_11": {"r²SCAN+rVV10": 5.41, "r²SCAN": 5.38, "PBEsol": 5.92, "LDA": 5.91}, "e33_C_per_m2": {"r²SCAN+rVV10": 2.94, "r²SCAN": 2.82, "PBEsol": 3.2, "LDA": 3.38}, "e31_C_per_m2": {"r²SCAN+rVV10": -0.83, "r²SCAN": -0.79, "PBEsol": -0.86, "LDA": -0.91}, "e15_C_per_m2": {"r²SCAN+rVV10": -0.24, "r²SCAN": -0.23, "PBEsol": -0.23, "LDA": -0.24}, "d33f_pm_per_V": {"r²SCAN+rVV10": 17.49, "r²SCAN": 16.56, "PBEsol": 21.83, "LDA": 22.37}, "e31f_C_per_m2": {"r²SCAN+rVV10": -3.1, "r²SCAN": -2.9, "PBEsol": -3.66, "LDA": -3.97}, "thickness_coupling_kt2_percent": {"r²SCAN+rVV10": 26.9, "r²SCAN": 25.2, "PBEsol": 31.4, "LDA": 33.2}, "C33_GPa": {"r²SCAN+rVV10": 168, "r²SCAN": 170, "PBEsol": 147, "LDA": 151}, "C11_GPa": {"r²SCAN+rVV10": 255, "r²SCAN": 254, "PBEsol": 246, "LDA": 259}, "C12_GPa": {"r²SCAN+rVV10": 150, "r²SCAN": 145, "PBEsol": 149, "LDA": 161}, "C13_GPa": {"r²SCAN+rVV10": 130, "r²SCAN": 128, "PBEsol": 128, "LDA": 137}, "C44_GPa": {"r²SCAN+rVV10": 96, "r²SCAN": 94, "PBEsol": 93, "LDA": 99}, "sound_speed_along_c_km_per_s": {"r²SCAN+rVV10": 7.79, "r²SCAN": 7.77, "PBEsol": 7.49, "LDA": 7.61}, "gap_eV": {"r²SCAN+rVV10": 3.12, "r²SCAN": 3.17, "PBEsol": 2.64, "LDA": 2.53, "HSE06": 3.97}, "lattice_constants_A": {"r²SCAN+rVV10": [3.404, 5.007], "r²SCAN": [3.404, 5.036], "PBEsol": [3.413, 4.954], "LDA": [3.392, 4.883]}, "what_explains_them_in_r²SCAN+rVV10": {"c_over_a": 1.471, "mean_u": 0.4088, "least_and_most_buckling_of_a_column_A": [0.22, 0.64], "volume_per_cation_site_A3": 25.12, "density_g_per_cm3": 3.787, "by_element": {"Al": {"coordination": 3.9, "bond_A": 1.92, "bader_charge_e": 2.48, "born_charge_11_33_e": [2.69, 2.72], "shift_against_N_pm_per_MV_per_cm": 0.33, "shift_against_N_pm_per_percent_of_strain": 1.28}, "Sc": {"coordination": 4.0, "bond_A": 2.102, "bader_charge_e": 1.88, "born_charge_11_33_e": [3.02, 3.31], "shift_against_N_pm_per_MV_per_cm": 0.56, "shift_against_N_pm_per_percent_of_strain": 2.21}, "Y": {"coordination": 4.1, "bond_A": 2.234, "bader_charge_e": 1.96, "born_charge_11_33_e": [3.22, 3.41], "shift_against_N_pm_per_MV_per_cm": 0.58, "shift_against_N_pm_per_percent_of_strain": 2.17}, "N": {"coordination": 3.6, "bond_A": 1.994, "bader_charge_e": -2.2, "born_charge_11_33_e": [-2.89, -3.03]}}, "mean_stress_in_the_plane_GPa": 0.0, "effective_polar_frequency_11_33_per_cm": [555, 417], "ions'_part_of_the_permittivity_33": {"linear": 10.17, "between fields of ±1 MV/cm": 10.15}, "with_the_ions_clamped": {"e33_C_per_m2": -0.46, "C33_GPa": 323}, "ions'_part_of_e33_C_per_m2": {"linear": 3.4, "between strains of ±0.5%": 3.41}}}}, "changes": {"from": "Al0.67Sc0.33N with Y on 16.7% of the cation sites, stress-free", "the wurtzite phase's static permittivity along c": {"r²SCAN+rVV10": 0.0, "r²SCAN": 0.0, "PBEsol": 0.01, "LDA": 0.02, "methods_agree_on_the_sign": "too close to tell"}, "the wurtzite phase's e33, in C/m²": {"r²SCAN+rVV10": 0.0, "r²SCAN": 0.01, "PBEsol": 0.0, "LDA": 0.01, "methods_agree_on_the_sign": "too close to tell"}, "the wurtzite phase's d33 with its plane clamped, in pm/V": {"r²SCAN+rVV10": -0.01, "r²SCAN": 0.04, "PBEsol": 0.01, "LDA": 0.05, "methods_agree_on_the_sign": "too close to tell"}, "the wurtzite phase's thickness coupling kt², in %": {"r²SCAN+rVV10": 0.0, "r²SCAN": 0.1, "PBEsol": 0.0, "LDA": 0.1, "methods_agree_on_the_sign": "too close to tell"}, "the wurtzite phase's C33, in GPa": {"r²SCAN+rVV10": 0, "r²SCAN": 0, "PBEsol": 0, "LDA": 0, "methods_agree_on_the_sign": "too close to tell"}}, "r²SCAN+rVV10_structure_of_the_wurtzite_phase": {"cell_A": [[10.212, 0.0, 0.0], [0.0, 11.792, 0.0], [0.0, 0.0, 10.014]], "fractional_positions": {"Al": "0.0010 0.0094 0.0063; 0.1652 0.2387 0.0151; 0.9900 0.1540 0.2501; 0.9940 0.0063 0.5037; 0.9971 0.1536 0.7569; 0.1600 0.9299 0.2558; 0.0053 0.5065 0.5107; 0.0012 0.6788 0.7671; 0.1583 0.9247 0.7553; 0.3459 0.1629 0.2585; 0.5069 0.4051 0.2675; 0.5152 0.2487 0.5015; 0.3412 0.4950 0.0210; 0.4961 0.7544 0.0091; 0.5024 0.9207 0.2537; 0.4928 0.7518 0.5012; 0.4913 0.9163 0.7586; 0.8402 0.2386 0.0048; 0.6675 0.1691 0.2476; 0.8317 0.2392 0.5017; 0.6731 0.1572 0.7600; 0.8331 0.9307 0.2517; 0.6653 0.4944 0.5037; 0.8425 0.9271 0.7639", "Sc": "0.1692 0.4089 0.2330; 0.0008 0.4914 0.9951; 0.1697 0.7628 0.9861; 0.1641 0.7597 0.5081; 0.3256 0.0000 0.0063; 0.4946 0.2493 0.9951; 0.3357 0.9927 0.4865; 0.3309 0.1577 0.7410; 0.4975 0.4080 0.7279; 0.3360 0.6793 0.2369; 0.3370 0.5077 0.4764; 0.3340 0.6709 0.7529; 0.6641 0.0017 0.9907; 0.8329 0.4005 0.2603; 0.8301 0.7665 0.9966; 0.6558 0.6682 0.2473", "Y": "0.1609 0.2418 0.4785; 0.1767 0.4141 0.7553; 0.0024 0.6717 0.2345; 0.6656 0.0122 0.5003; 0.8418 0.3989 0.7293; 0.6626 0.4917 0.9959; 0.8336 0.7557 0.4969; 0.6611 0.6759 0.7437", "N": "0.9988 0.0010 0.1946; 0.1668 0.2261 0.2137; 0.9738 0.1560 0.4367; 0.1552 0.4276 0.4520; 0.9994 0.9997 0.6963; 0.1488 0.2328 0.7006; 0.0029 0.1664 0.9513; 0.1824 0.4048 0.9917; 0.9939 0.4875 0.1973; 0.1755 0.7795 0.1941; 0.0096 0.6576 0.4562; 0.1481 0.9316 0.4447; 0.0067 0.5255 0.7091; 0.1571 0.7626 0.7269; 0.9982 0.6692 0.9645; 0.1505 0.9344 0.9429; 0.3356 0.0034 0.2212; 0.5007 0.2486 0.2049; 0.3639 0.1663 0.4506; 0.5128 0.4063 0.4607; 0.3282 0.9864 0.7032; 0.5187 0.2305 0.6943; 0.3201 0.1679 0.9512; 0.4751 0.4147 0.9374; 0.3541 0.4936 0.2167; 0.4998 0.7697 0.1949; 0.3356 0.6831 0.4486; 0.5021 0.9009 0.4397; 0.3419 0.5097 0.6817; 0.4858 0.7700 0.6889; 0.3438 0.6566 0.9724; 0.4882 0.9053 0.9468; 0.6620 0.0071 0.2117; 0.8344 0.2292 0.1921; 0.6719 0.1926 0.4329; 0.8411 0.4133 0.4788; 0.6637 0.9931 0.7321; 0.8333 0.2100 0.6883; 0.6772 0.1736 0.9471; 0.8429 0.3919 0.9543; 0.6597 0.4866 0.2196; 0.8189 0.7720 0.2136; 0.6444 0.6549 0.4662; 0.8474 0.9321 0.4390; 0.6639 0.4943 0.6992; 0.8515 0.7689 0.7284; 0.6546 0.6798 0.9706; 0.8470 0.9371 0.9515"}}, "run_times": ["one phase's search with PET-MAD, and its r²SCAN+rVV10 relaxations in our DFT code, 2 runs (96 atoms): 206 to 239 s each on 8 vCPUs (AMD EPYC).", "one phase's r²SCAN+rVV10 relaxations in our DFT code as a clamped film, with starts and steps from PET-MAD (96 atoms): 325 s on 8 vCPUs (Intel Xeon).", "r²SCAN+rVV10 relaxations and responses to fields and strains, for 1 phase, in our DFT code (96 atoms): 887 s on 16 vCPUs (Intel Xeon).", "the phases relaxed again in r²SCAN, in our DFT code, with steps from PET-MAD (96 atoms): 207 s on 8 vCPUs (Intel Xeon).", "r²SCAN relaxations and responses to fields and strains, for 1 phase, in our DFT code (96 atoms): 643 s on 16 vCPUs (Intel Xeon).", "the phases relaxed again in PBEsol, in our DFT code, with steps from PET-MAD (96 atoms): 129 s on 8 vCPUs (Intel Xeon).", "PBEsol relaxations and responses to fields and strains, for 1 phase, in our DFT code (96 atoms): 682 s on 16 vCPUs (Intel Xeon).", "the phases relaxed again in LDA, in our DFT code, with steps from PET-MAD (96 atoms): 132 s on 8 vCPUs (Intel Xeon).", "LDA relaxations and responses to fields and strains, for 1 phase, in our DFT code (96 atoms): 597 s on 16 vCPUs (Intel Xeon).", "HSE06 single points in our DFT code, with a search for lower electronic states (96 atoms): 12 s on one H100."]}